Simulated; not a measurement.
{"formula": "Li4Y3BiSe8", "space_group": "R-3m", "property": "spin–orbit splittings at the band edges", "method": {"name": "r²SCAN with spin–orbit coupling", "program": "dft", "known_error": "In our tests on 11 semiconductors with no atom heavier than tellurium, r²SCAN's split-off energies were typically 5% under the measured ones (in Carrier and Wei, arXiv:cond-mat/0403409), while its gaps are usually too narrow, and its spin splittings have had only one test against measurement (Sakano et al., arXiv:1205.3005)."}, "notes": ["The bands, and so the gap, were made self-consistent with spin–orbit coupling, with no atom moved.", "The crystal has an inversion, which with time reversal keeps every level twofold, so no band's spins are split.", "Coordinates of k are in the reciprocal axes of the conventional cell.", "The remaining notes are on the crystal's structure and ground state.", "Without spin–orbit coupling, the gap in r²SCAN of a compound of Pb, Bi or Po can be far wider than the real one, as it is in PbTe and Bi₂Te₃.", "With spin–orbit coupling a gap in r²SCAN is usually too narrow, so it needn't be nearer the real one than the gap without."], "values": {"r²SCAN_gap_without_the_coupling_eV": 2.26, "r²SCAN_gap_with_the_coupling_eV": 1.9, "valence_top_at": "zone-boundary point k = (0, 0.5, 1)", "conduction_bottom_at": "Γ", "valence_spin_splitting_meV": 0, "valence_spin_splitting_coefficient_α_eV_Å": 0, "conduction_spin_splitting_meV": 0, "conduction_spin_splitting_coefficient_α_eV_Å": 0}, "structure": {"cell": {"a": 8.167, "c": 19.551}, "sites": [["Li", "3a", 0, 0, 0], ["Li", "9e", 0.5, 0, 0], ["Y", "9d", 0.5, 0, 0.5], ["Bi", "3b", 0, 0, 0.5], ["Se", "6c", 0, 0, 0.25], ["Se", "18h", 0.1641, 0.8359, 0.0817]], "relaxed_in": "r²SCAN", "starting_structure": "a calculated one from the Alexandria database"}, "ground_state": {"method": "r²SCAN", "program": "dft", "energy_above_hull_meV_per_atom": 4, "magnetic_order": "none"}, "notes_on_the_results": {"notes": ["Without the coupling, neither edge is a threefold level that lies clear of the other bands, so no split-off energy is given."]}, "run_times": {"this_property": ["r²SCAN+SOC single point with band energies (16 atoms, 3×3×3 k-mesh, with a search for the band edges over many further k-points): 13 s on 16 vCPUs (Intel Xeon)."]}}